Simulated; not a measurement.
{"material": "amorphous Hf₀.₇Si₀.₃O₁.₇₁N₀.₁₉ on 4H-SiC", "family": "amorphous insulators on GaN and silicon carbide", "design": {"channel": "4H-SiC", "host": "Hf", "guest": "Si", "share": 0.3, "nitrogen": 0.1}, "what": "one cell of amorphous Hf₀.₇Si₀.₃O₁.₇₁N₀.₁₉", "formula": "Hf25N6O63Si11", "method": "Quenched from the melt with the learned potential PET-MAD, which also gave the vibrations, and relaxed with its cell in r²SCAN (our DFT code). The gap with vibrations is from one snapshot, so its difference from the gap at rest is noisy. A gap is at Γ. It passes over one filled level for every 20 anions, and up to as many empty ones that are spread over fewer than ten atoms. The optical permittivity is from r²SCAN in VASP.", "check_against_measurements": {"summary": "Barriers for holes were compared with 18 photoemission values from three groups, mostly of simple oxides on GaN. A change of insulator within one group's values was 0.63 eV off, against 1.03 eV for predicting no change, but among the metal oxides alone it was hardly better than predicting no change. Barriers for electrons failed the same check (1.6 eV off, no better than no change), and oxynitrides, the interface's own dipole and the other properties are unchecked.", "properties": {"barrier for holes": {"bar": "missed, with an error in a change of 0.63 eV, where 0.5 was allowed and predicting no change gives 1.03", "least_change_taken_as_resolved": "0.65 eV"}}, "failed": {"barrier for electrons": "an error in a change of 1.63 eV, against a bar of 0.50 and 1.60 for predicting no change"}}, "known_limit": "Against 12 measured cases on GaN and SiC, ten of this method's conduction edges were within about 0.8 eV, as often high as low. MgO's was about 3 eV too low, and that of an oxide of Al and Ti 1.5 eV too high. So a change in the barrier for electrons between insulators was no better than predicting none.", "caveats": ["By our own rule, a cell is partly crystallised if its cations' strongest Bragg peak is over half a perfect crystal's. Glassy ones have 0.15 to 0.4 of it, and some lie between.", "The hybrid's gaps of these glasses can miss those of real films by about 2 eV either way. Silica's is 9.9 eV against a measured 8.9 (Afanas'ev and Stesmans, 2000), and MgO's barriers on GaN are 2.3 eV for holes and 0.1 for electrons, against a measured 1.2 and 2.8 (Supardan and colleagues, 2019)."], "quench_ps": 13.8, "partly_crystallised": false, "density_g_cm3": 6.256, "optical_permittivity_zz": 3.318, "gap_ev": {"r2scan": 4.403, "hse06": 5.372, "dielectric_dependent_pbe0": 6.595, "dielectric_dependent_pbe0_with_vibrations": 5.933}, "cations": {"Hf": {"anions_around": 5.76, "median_bond_angstrom": 2.083}, "Si": {"anions_around": 4.0, "median_bond_angstrom": 1.637}}, "largest_force_left_ev_angstrom": 0.019, "structure_from_learned_potential": {"lattice_angstrom": [[11.638, 0.0, 0.0], [0.0, 11.638, 0.0], [0.0, 0.0, 11.638]], "sites_fractional": [["O", 0.1718, 0.6592, 0.4642], ["Hf", 0.0977, 0.6216, 0.1584], ["Hf", 0.9051, 0.1196, 0.0935], ["Si", 0.3563, 0.2075, 0.3812], ["Hf", 0.3159, 0.3988, 0.5303], ["Hf", 0.0002, 0.3651, 0.2448], ["O", 0.6666, 0.2877, 0.8692], ["O", 0.5608, 0.2485, 0.169], ["O", 0.9209, 0.5203, 0.6094], ["N", 0.2584, 0.2358, 0.4819], ["O", 0.292, 0.0374, 0.8732], ["O", 0.5978, 0.6732, 0.8594], ["O", 0.1529, 0.7182, 0.8038], ["Si", 0.4237, 0.0853, 0.8894], ["O", 0.9766, 0.4251, 0.8133], ["Si", 0.0121, 0.9741, 0.3472], ["Hf", 0.8458, 0.748, 0.2955], ["Si", 0.5803, 0.2882, 0.51], ["Hf", 0.6456, 0.0367, 0.687], ["Hf", 0.1117, 0.9882, 0.595], ["O", 0.1849, 0.8584, 0.004], ["O", 0.3933, 0.5279, 0.434], ["O", 0.0772, 0.6346, 0.9902], ["O", 0.4846, 0.8551, 0.1775], ["N", 0.3221, 0.2181, 0.2412], ["Hf", 0.657, 0.5278, 0.9051], ["Hf", 0.6876, 0.9424, 0.0981], ["O", 0.7653, 0.4979, 0.7796], ["O", 0.1527, 0.2693, 0.905], ["Si", 0.5738, 0.785, 0.2595], ["O", 0.0368, 0.2419, 0.1103], ["O", 0.9608, 0.3636, 0.4231], ["O", 0.9657, 0.6859, 0.4264], ["O", 0.8575, 0.9491, 0.0886], ["O", 0.8309, 0.1662, 0.2376], ["Hf", 0.1345, 0.1128, 0.8389], ["O", 0.5878, 0.8602, 0.3819], ["Hf", 0.323, 0.8407, 0.1089], ["Si", 0.8987, 0.5186, 0.7456], ["O", 0.0479, 0.4544, 0.0979], ["O", 0.8612, 0.5803, 0.2396], ["O", 0.5095, 0.0195, 0.7992], ["N", 0.7029, 0.7904, 0.1975], ["Si", 0.7613, 0.5002, 0.1906], ["Hf", 0.6982, 0.2698, 0.255], ["O", 0.8894, 0.9045, 0.352], ["O", 0.0441, 0.0557, 0.9776], ["O", 0.5794, 0.2105, 0.6281], ["O", 0.6346, 0.8892, 0.954], ["Hf", 0.2486, 0.85, 0.8343], ["O", 0.8846, 0.238, 0.9438], ["O", 0.6677, 0.4606, 0.2914], ["O", 0.3826, 0.8328, 0.71], ["O", 0.6561, 0.2112, 0.4177], ["O", 0.734, 0.1144, 0.02], ["Hf", 0.0214, 0.3543, 0.9574], ["O", 0.6567, 0.861, 0.7061], ["Hf", 0.0829, 0.2362, 0.4895], ["Hf", 0.0242, 0.518, 0.4758], ["O", 0.7138, 0.995, 0.5317], ["O", 0.5084, 0.6688, 0.3072], ["O", 0.4385, 0.0899, 0.3746], ["Hf", 0.4527, 0.1127, 0.1796], ["O", 0.1467, 0.4234, 0.5506], ["O", 0.0861, 0.5085, 0.3012], ["N", 0.0324, 0.0702, 0.4567], ["O", 0.5529, 0.6725, 0.5615], ["O", 0.6211, 0.4182, 0.5258], ["O", 0.1089, 0.8678, 0.3775], ["O", 0.278, 0.9821, 0.5764], ["Hf", 0.5971, 0.0314, 0.4086], ["Si", 0.0335, 0.7016, 0.8755], ["Hf", 0.5137, 0.3228, 0.7806], ["O", 0.5112, 0.4552, 0.8778], ["O", 0.4122, 0.218, 0.8559], ["O", 0.8271, 0.3737, 0.179], ["O", 0.1233, 0.9516, 0.7678], ["O", 0.3625, 0.8038, 0.4706], ["N", 0.2559, 0.7029, 0.2053], ["O", 0.0552, 0.8256, 0.5867], ["O", 0.1015, 0.2417, 0.3115], ["O", 0.2943, 0.0065, 0.1581], ["O", 0.5077, 0.9519, 0.5611], ["Hf", 0.1686, 0.1405, 0.1829], ["Hf", 0.5368, 0.8231, 0.8389], ["Hf", 0.6504, 0.8031, 0.539], ["Si", 0.3806, 0.8905, 0.5784], ["O", 0.9933, 0.7581, 0.181], ["O", 0.4725, 0.0673, 0.0166], ["O", 0.4056, 0.3877, 0.6657], ["O", 0.0941, 0.1539, 0.6704], ["N", 0.0426, 0.0197, 0.2105], ["O", 0.7269, 0.6858, 0.4283], ["Hf", 0.3232, 0.6755, 0.3699], ["Hf", 0.0225, 0.89, 0.0613], ["O", 0.4573, 0.3003, 0.4384], ["O", 0.7616, 0.1021, 0.7899], ["Hf", 0.5881, 0.5629, 0.4345], ["O", 0.9362, 0.6409, 0.799], ["Si", 0.7562, 0.188, 0.9008], ["Si", 0.0755, 0.7644, 0.4659], ["O", 0.3909, 0.8174, 0.9432], ["O", 0.6162, 0.0406, 0.2362], ["O", 0.7068, 0.5313, 0.0688], ["O", 0.9712, 0.818, 0.9188]]}, "structure_after_r2scan": {"lattice_angstrom": [[11.408, -0.247, 0.041], [-0.247, 11.891, 0.113], [0.041, 0.113, 11.478]], "sites_fractional": [["O", 0.1685, 0.6617, 0.4752], ["Hf", 0.0816, 0.6209, 0.1641], ["Hf", 0.9065, 0.1192, 0.0969], ["Si", 0.3601, 0.2092, 0.3837], ["Hf", 0.3207, 0.3936, 0.5367], ["Hf", 0.0023, 0.3547, 0.2427], ["O", 0.6745, 0.2638, 0.8575], ["O", 0.5718, 0.2496, 0.1659], ["O", 0.9185, 0.5178, 0.6121], ["N", 0.2592, 0.2347, 0.4847], ["O", 0.2952, 0.033, 0.8772], ["O", 0.5676, 0.6676, 0.8329], ["O", 0.135, 0.7185, 0.8106], ["Si", 0.4321, 0.0773, 0.894], ["O", 0.9691, 0.4339, 0.8223], ["Si", 0.0071, 0.9733, 0.3516], ["Hf", 0.8464, 0.7518, 0.2908], ["Si", 0.5879, 0.2906, 0.5105], ["Hf", 0.6531, 0.0395, 0.6846], ["Hf", 0.1033, 0.9797, 0.5936], ["O", 0.1774, 0.8573, 0.0071], ["O", 0.3933, 0.5278, 0.4402], ["O", 0.0434, 0.6338, 0.9973], ["O", 0.4857, 0.8571, 0.1781], ["N", 0.329, 0.2173, 0.2408], ["Hf", 0.6513, 0.5466, 0.8989], ["Hf", 0.6746, 0.9403, 0.091], ["O", 0.7481, 0.4865, 0.7741], ["O", 0.1578, 0.2698, 0.8887], ["Si", 0.5728, 0.7869, 0.2623], ["O", 0.048, 0.2402, 0.105], ["O", 0.96, 0.3566, 0.4247], ["O", 0.9641, 0.6795, 0.4223], ["O", 0.8511, 0.9519, 0.0994], ["O", 0.8468, 0.1985, 0.2351], ["Hf", 0.14, 0.1118, 0.8363], ["O", 0.5915, 0.8624, 0.3839], ["Hf", 0.3183, 0.844, 0.1118], ["Si", 0.8866, 0.516, 0.7483], ["O", 0.0672, 0.4484, 0.0983], ["O", 0.8771, 0.5941, 0.2206], ["O", 0.5145, 0.0166, 0.7994], ["N", 0.7015, 0.7909, 0.1944], ["Si", 0.7702, 0.5137, 0.1782], ["Hf", 0.7044, 0.2901, 0.2546], ["O", 0.8812, 0.9016, 0.3599], ["O", 0.0449, 0.0572, 0.9783], ["O", 0.5865, 0.2112, 0.6288], ["O", 0.6384, 0.8702, 0.9479], ["Hf", 0.2391, 0.8481, 0.8364], ["O", 0.8942, 0.2333, 0.942], ["O", 0.6768, 0.4721, 0.2849], ["O", 0.3741, 0.8357, 0.7069], ["O", 0.6621, 0.2176, 0.4155], ["O", 0.7384, 0.1045, 0.0151], ["Hf", 0.0336, 0.3533, 0.9546], ["O", 0.6567, 0.866, 0.7019], ["Hf", 0.0793, 0.2298, 0.492], ["Hf", 0.0266, 0.5112, 0.4778], ["O", 0.7212, 0.0015, 0.5287], ["O", 0.5053, 0.6711, 0.3109], ["O", 0.4425, 0.096, 0.3771], ["Hf", 0.458, 0.1134, 0.1816], ["O", 0.1504, 0.4222, 0.5532], ["O", 0.0816, 0.5049, 0.3036], ["N", 0.024, 0.0681, 0.4601], ["O", 0.5567, 0.6763, 0.562], ["O", 0.6292, 0.4207, 0.5222], ["O", 0.1046, 0.8732, 0.3909], ["O", 0.2721, 0.9785, 0.5675], ["Hf", 0.6009, 0.0342, 0.4081], ["Si", 0.0096, 0.7022, 0.8798], ["Hf", 0.525, 0.3183, 0.7889], ["O", 0.5235, 0.4396, 0.8978], ["O", 0.4232, 0.2095, 0.8691], ["O", 0.8323, 0.392, 0.1629], ["O", 0.1205, 0.9517, 0.7695], ["O", 0.3633, 0.8056, 0.4671], ["N", 0.249, 0.7053, 0.2107], ["O", 0.0415, 0.8174, 0.5947], ["O", 0.1041, 0.2379, 0.3121], ["O", 0.296, 0.0091, 0.1585], ["O", 0.5064, 0.9594, 0.5587], ["Hf", 0.172, 0.1408, 0.1832], ["Hf", 0.5293, 0.8215, 0.8309], ["Hf", 0.6616, 0.8051, 0.536], ["Si", 0.3773, 0.8934, 0.5733], ["O", 0.9984, 0.7715, 0.1852], ["O", 0.4873, 0.0513, 0.0207], ["O", 0.4134, 0.3798, 0.6726], ["O", 0.0923, 0.1462, 0.6675], ["N", 0.0392, 0.0223, 0.2138], ["O", 0.7289, 0.6863, 0.4248], ["Hf", 0.3206, 0.6737, 0.3742], ["Hf", 0.0127, 0.8933, 0.0593], ["O", 0.4624, 0.3033, 0.439], ["O", 0.7821, 0.0921, 0.7847], ["Hf", 0.5873, 0.566, 0.4376], ["O", 0.908, 0.6406, 0.8031], ["Si", 0.7685, 0.1763, 0.8941], ["Si", 0.0693, 0.7608, 0.4724], ["O", 0.3849, 0.8176, 0.9447], ["O", 0.6184, 0.0406, 0.235], ["O", 0.7097, 0.5525, 0.0606], ["O", 0.9538, 0.8184, 0.9197]]}, "run_times": ["r²SCAN and HSE06 on the channel's crystal in our DFT code (8 atoms): 8 s on 16 vCPUs (Intel Xeon).", "melt, quench and vibrations of the glass with PET-MAD, 6 runs (105 atoms): 1,782 to 2,301 s each on 4 vCPUs (AMD EPYC).", "r²SCAN relaxation of the glass in our DFT code, 6 runs (105 atoms): 285 to 646 s each on 16 vCPUs (Intel Xeon).", "levels of the glass in our DFT code, once with HSE06 and twice with dielectric-dependent PBE0, 6 runs (105 atoms): 601 to 1,326 s each on 16 vCPUs (Intel Xeon).", "melt and quench of the insulator on the channel with PET-MAD, 10 runs (278 atoms): 1,133 to 2,535 s each on 16 vCPUs (AMD EPYC).", "r²SCAN relaxation of the stack in our DFT code, 10 runs (374 atoms): 211 to 961 s each on 16 vCPUs (Intel Xeon)."]}